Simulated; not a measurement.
{"formula": "TlPbBr2Cl", "space_group": "Cmcm", "property": "refractive index and optical absorption", "method": {"name": "r²SCAN+rVV10 by independent particles, moved to HSE06's gap, without excitons, local fields, phonons or spin–orbit coupling", "program": "dft", "known_error": "In our tests on 54 crystals with direct gaps over 1.2 eV, it missed the refractive index measured below the gap by 3% on average, while Abbe numbers were about a quarter too high, and absorption near the edge was often only half the measured."}, "notes": ["If p, d or f levels of Tl and Pb form a band edge, spin–orbit coupling mixes them, which can shrink the spread between polarisations.", "The onsets share the error of HSE06's gap. In our tests on 56 compounds of Tl, Pb or Bi, HSE06 without spin–orbit coupling missed the measured gap by 0.5 eV on average, and was usually too wide.", "If this is a halide perovskite, its gap with the coupling is far too narrow: in our tests by 0.5 eV with germanium, and in static cubic cells by 1.1 to 2.1 with tin and 1.5 with lead.", "Coordinates of k are in the reciprocal axes of the conventional cell.", "The remaining notes are on the crystal's structure and ground state.", "Without spin–orbit coupling, the gap in r²SCAN+rVV10 of a halide of Tl or Pb is typically about 10% too narrow.", "With spin–orbit coupling a gap in r²SCAN+rVV10 is usually too narrow, so it needn't be nearer the real one than the gap without."], "caution": "Some of these results are doubtful; see the notes after them.", "values": {"refractive_index_at_long_wavelengths": 2.19, "electronic_permittivity": 4.81, "refractive_index_at_589_nm": 2.3, "refractive_index_at_589_nm_by_polarisation": {"along a": 2.37, "along b": 2.3, "along c": 2.23}, "birefringence_at_long_wavelengths": 0.115, "birefringence_at_589_nm": 0.143, "abbe_number": 15, "onset_of_direct_absorption_at_1_per_μm_eV": 3.58, "onset_above_band_gap_eV": 0.16, "onset_of_direct_absorption_at_10_per_μm_eV": 4.09, "direct_absorption_at_589_nm_per_μm": 0, "efficiency_of_an_ideal_solar_cell_0.5_μm_thick_by_direct_absorption_percent": 0.9}, "structure": {"cell": {"a": 4.378, "b": 14.022, "c": 10.629}, "sites": [["Tl", "4c", 0, 0.2609, 0.25], ["Pb", "4a", 0, 0, 0], ["Br", "8f", 0, 0.3568, 0.557], ["Cl", "4c", 0, 0.9238, 0.25]], "relaxed_in": "r²SCAN+rVV10", "starting_structure": "a calculated one, made by putting other elements into a structure from the Materials Project or the Crystallography Open Database and relaxing it with the learned potential PET-OMat"}, "ground_state": {"method": "r²SCAN+rVV10", "program": "dft", "energy_above_hull_meV_per_atom": 19, "magnetic_order": "none"}, "notes_on_the_results": {"notes": ["Every transition is moved up by 0.47 eV, which makes the least direct gap 3.51 eV, as in HSE06. The band gap in HSE06 is 3.41 eV, and without phonons nothing is absorbed between the two.", "The transition across r²SCAN+rVV10's least direct gap, at the zone-boundary point k = (0, 1, 0), is allowed: its Kane energy 2|p|²/m is 1.29 eV, as a mean over polarisations (0.00 along a, 3.9 along b and 0.00 along c).", "Some polarisation reaches 1 per μm at 3.52 eV, and at 3.91 eV all of them do, a spread of 0.39 eV. By axis, it is first reached at 3.91 eV along a, 3.52 eV along b and 3.59 eV along c.", "Up to 11 eV, the mean ε₂, smoothed by 0.1 eV, has a peak of 9.5 at 5.4 eV.", "Spin–orbit coupling, which is left out, narrows the least direct gap by 0.68 eV, and may move the onsets by as much. A solar cell's efficiency could be far from this one."]}, "run_times": {"this_property": ["HSE06 single point with band energies (10 atoms, 48 k-points, bands at 4 k-points): 24 s on 16 vCPUs (Intel Xeon).", "r²SCAN+rVV10 single point with independent-particle optics (10 atoms, 81 k-points, 105 bands, k·p interpolation between the k-points): 69 s on 4 vCPUs (Intel Xeon).", "r²SCAN+rVV10 single point with independent-particle optics (10 atoms, 81 k-points, 1 k-point for the optics, 24 empty bands): 31 s on 4 vCPUs (Intel Xeon).", "Together these used 13 vCPU-minutes."]}}